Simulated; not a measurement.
{"material": "amorphous Ge₀.₆Al₀.₄O₁.₁N₀.₄₇ on 4H-SiC", "family": "amorphous insulators on GaN and silicon carbide", "design": {"channel": "4H-SiC", "host": "Ge", "guest": "Al", "share": 0.4, "nitrogen": 0.3}, "what": "one periodic stack of amorphous Ge₀.₆Al₀.₄O₁.₁N₀.₄₇ and 4H-SiC(0001), with two interfaces", "formula": "Al18C120Ge27H24N24O57Si120", "method": "Quenched from the melt with the learned potential PET-MAD, and partly relaxed in r²SCAN with the channel's inner planes held. The barriers use this stack's line-up, HSE06 edges for the channel, and dielectric-dependent PBE0 edges for the vibrating glass. The channel is two mirrored halves, whose backs are capped with hydrogen and face each other across a gap.", "check_against_measurements": {"summary": "Barriers for holes were compared with 18 photoemission values from three groups, mostly of simple oxides on GaN. A change of insulator within one group's values was 0.63 eV off, against 1.03 eV for predicting no change, but among the metal oxides alone it was hardly better than predicting no change. Barriers for electrons failed the same check (1.6 eV off, no better than no change), and oxynitrides, the interface's own dipole and the other properties are unchecked.", "properties": {"barrier for holes": {"bar": "missed, with an error in a change of 0.63 eV, where 0.5 was allowed and predicting no change gives 1.03", "least_change_taken_as_resolved": "0.65 eV"}}, "failed": {"barrier for electrons": "an error in a change of 1.63 eV, against a bar of 0.50 and 1.60 for predicting no change"}}, "known_limit": "Against 12 measured cases on GaN and SiC, ten of this method's conduction edges were within about 0.8 eV, as often high as low. MgO's was about 3 eV too low, and that of an oxide of Al and Ti 1.5 eV too high. So a change in the barrier for electrons between insulators was no better than predicting none.", "caveats": ["By our own rule, a cell is partly crystallised if its cations' strongest Bragg peak is over half a perfect crystal's. Glassy ones have 0.15 to 0.4 of it, and some lie between.", "The hybrid's gaps of these glasses can miss those of real films by about 2 eV either way. Silica's is 9.9 eV against a measured 8.9 (Afanas'ev and Stesmans, 2000), and MgO's barriers on GaN are 2.3 eV for holes and 0.1 for electrons, against a measured 1.2 and 2.8 (Supardan and colleagues, 2019)."], "quench_ps": 13.8, "partly_crystallised": false, "strongest_bragg_peak_of_the_cations": 0.18, "barriers_ev": {"electrons": -0.014, "holes": 1.999}, "r2scan_gap_at_one_k_point_ev": 2.553, "largest_force_left_ev_angstrom": 0.045, "structure_from_learned_potential": {"lattice_angstrom": [[9.228, 5.328, 0.0], [-9.228, 5.328, 0.0], [0.0, 0.0, 45.294]], "sites_fractional": [["Si", 0.0069, 0.5049, 0.6062], ["Si", 0.1655, 0.835, 0.6047], ["Si", 0.998, 0.0005, 0.603], ["Si", 0.1684, 0.3338, 0.605], ["Si", 0.3335, 0.671, 0.6058], ["Si", 0.3323, 0.1684, 0.6039], ["Si", 0.4947, 0.5002, 0.6067], ["Si", 0.6657, 0.8337, 0.6055], ["Si", 0.5039, 0.0041, 0.6067], ["Si", 0.6709, 0.3376, 0.6061], ["Si", 0.8325, 0.6667, 0.6051], ["Si", 0.8378, 0.1684, 0.6051], ["C", 0.1685, 0.6709, 0.5909], ["C", 0.3349, 0.0012, 0.5914], ["C", 0.1653, 0.1666, 0.5904], ["C", 0.3326, 0.5023, 0.5914], ["C", 0.5012, 0.8366, 0.5918], ["C", 0.5013, 0.336, 0.5923], ["C", 0.6643, 0.6651, 0.5923], ["C", 0.8323, 0.9995, 0.5904], ["C", 0.6696, 0.1696, 0.5922], ["C", 0.8366, 0.5021, 0.5914], ["C", 0.9986, 0.834, 0.5908], ["C", 0.0033, 0.3363, 0.5915], ["Si", 0.1669, 0.6673, 0.5496], ["Si", 0.3339, 0.9998, 0.5496], ["Si", 0.1662, 0.1667, 0.549], ["Si", 0.3331, 0.5005, 0.5497], ["Si", 0.5, 0.8341, 0.55], ["Si", 0.5006, 0.3343, 0.55], ["Si", 0.6657, 0.6659, 0.55], ["Si", 0.8328, 0.9997, 0.5492], ["Si", 0.667, 0.1672, 0.5501], ["Si", 0.834, 0.5003, 0.5498], ["Si", 0.9996, 0.833, 0.5492], ["Si", 0.0007, 0.3343, 0.5498], ["C", 0.1667, 0.5, 0.5357], ["C", 0.3333, 0.8333, 0.5357], ["C", 0.1667, 1.0, 0.5357], ["C", 0.3333, 0.3333, 0.5357], ["C", 0.5, 0.6667, 0.5357], ["C", 0.5, 0.1667, 0.5357], ["C", 0.6667, 0.5, 0.5357], ["C", 0.8333, 0.8333, 0.5357], ["C", 0.6667, 1.0, 0.5357], ["C", 0.8333, 0.3333, 0.5357], ["C", 0.0, 0.6667, 0.5357], ["C", 0.0, 0.1667, 0.5357], ["Si", 0.1667, 0.5, 0.4939], ["Si", 0.3333, 0.8333, 0.4939], ["Si", 0.1667, 1.0, 0.4939], ["Si", 0.3333, 0.3333, 0.4939], ["Si", 0.5, 0.6667, 0.4939], ["Si", 0.5, 0.1667, 0.4939], ["Si", 0.6667, 0.5, 0.4939], ["Si", 0.8333, 0.8333, 0.4939], ["Si", 0.6667, 1.0, 0.4939], ["Si", 0.8333, 0.3333, 0.4939], ["Si", 0.0, 0.6667, 0.4939], ["Si", 0.0, 0.1667, 0.4939], ["C", 0.1667, 0.6667, 0.4799], ["C", 0.3333, 0.0, 0.4799], ["C", 0.1667, 0.1667, 0.4799], ["C", 0.3333, 0.5, 0.4799], ["C", 0.5, 0.8333, 0.4799], ["C", 0.5, 0.3333, 0.4799], ["C", 0.6667, 0.6667, 0.4799], ["C", 0.8333, 0.0, 0.4799], ["C", 0.6667, 0.1667, 0.4799], ["C", 0.8333, 0.5, 0.4799], ["C", 0.0, 0.8333, 0.4799], ["C", 0.0, 0.3333, 0.4799], ["Si", 0.1667, 0.6667, 0.4383], ["Si", 0.3333, 0.0, 0.4383], ["Si", 0.1667, 0.1667, 0.4383], ["Si", 0.3333, 0.5, 0.4383], ["Si", 0.5, 0.8333, 0.4383], ["Si", 0.5, 0.3333, 0.4383], ["Si", 0.6667, 0.6667, 0.4383], ["Si", 0.8333, 0.0, 0.4383], ["Si", 0.6667, 0.1667, 0.4383], ["Si", 0.8333, 0.5, 0.4383], ["Si", 0.0, 0.8333, 0.4383], ["Si", 0.0, 0.3333, 0.4383], ["C", 1.0, 0.5, 0.4245], ["C", 0.1667, 0.8333, 0.4245], ["C", 0.0, 0.0, 0.4245], ["C", 0.1667, 0.3333, 0.4245], ["C", 0.3333, 0.6667, 0.4245], ["C", 0.3333, 0.1667, 0.4245], ["C", 0.5, 0.5, 0.4245], ["C", 0.6667, 0.8333, 0.4245], ["C", 0.5, 1.0, 0.4245], ["C", 0.6667, 0.3333, 0.4245], ["C", 0.8333, 0.6667, 0.4245], ["C", 0.8333, 0.1667, 0.4245], ["Si", 1.0, 0.5, 0.3827], ["Si", 0.1667, 0.8333, 0.3827], ["Si", 0.0, 0.0, 0.3827], ["Si", 0.1667, 0.3333, 0.3827], ["Si", 0.3333, 0.6667, 0.3827], ["Si", 0.3333, 0.1667, 0.3827], ["Si", 0.5, 0.5, 0.3827], ["Si", 0.6667, 0.8333, 0.3827], ["Si", 0.5, 1.0, 0.3827], ["Si", 0.6667, 0.3333, 0.3827], ["Si", 0.8333, 0.6667, 0.3827], ["Si", 0.8333, 0.1667, 0.3827], ["C", 0.1667, 0.6667, 0.3688], ["C", 0.3333, 0.0, 0.3688], ["C", 0.1667, 0.1667, 0.3688], ["C", 0.3333, 0.5, 0.3688], ["C", 0.5, 0.8333, 0.3688], ["C", 0.5, 0.3333, 0.3688], ["C", 0.6667, 0.6667, 0.3688], ["C", 0.8333, 0.0, 0.3688], ["C", 0.6667, 0.1667, 0.3688], ["C", 0.8333, 0.5, 0.3688], ["C", 0.0, 0.8333, 0.3688], ["C", 0.0, 0.3333, 0.3688], ["H", 0.1667, 0.6667, 0.3451], ["H", 0.3333, 0.0, 0.3451], ["H", 0.1667, 0.1667, 0.3451], ["H", 0.3333, 0.5, 0.3451], ["H", 0.5, 0.8333, 0.3451], ["H", 0.5, 0.3333, 0.3451], ["H", 0.6667, 0.6667, 0.3451], ["H", 0.8333, 0.0, 0.3451], ["H", 0.6667, 0.1667, 0.3451], ["H", 0.8333, 0.5, 0.3451], ["H", 0.0, 0.8333, 0.3451], ["H", 0.0, 0.3333, 0.3451], ["Si", 0.0026, 0.503, 0.0001], ["Si", 0.1672, 0.8378, 0.9999], ["Si", 0.0021, 0.0071, 0.9999], ["Si", 0.1738, 0.3392, 0.0028], ["Si", 0.3343, 0.6699, 0.9988], ["Si", 0.3343, 0.1707, 0.0005], ["Si", 0.4997, 0.5054, 0.0007], ["Si", 0.6663, 0.8326, 0.0008], ["Si", 0.5018, 0.0021, 0.0006], ["Si", 0.6602, 0.3352, 0.9982], ["Si", 0.8348, 0.6716, 0.9997], ["Si", 0.8396, 0.1753, 0.9968], ["C", 0.1687, 0.6709, 0.0133], ["C", 0.3352, 0.004, 0.0139], ["C", 0.1684, 0.1686, 0.0151], ["C", 0.3375, 0.5088, 0.015], ["C", 0.5005, 0.8346, 0.0139], ["C", 0.4982, 0.3373, 0.0138], ["C", 0.668, 0.6688, 0.0147], ["C", 0.8329, 0.004, 0.0123], ["C", 0.6695, 0.172, 0.0121], ["C", 0.8323, 0.501, 0.0123], ["C", 0.0009, 0.8384, 0.0137], ["C", 0.0029, 0.3374, 0.0141], ["Si", 0.1673, 0.6673, 0.0553], ["Si", 0.3335, 0.0007, 0.0556], ["Si", 0.167, 0.1664, 0.0561], ["Si", 0.3344, 0.5023, 0.056], ["Si", 0.4997, 0.833, 0.0556], ["Si", 0.4996, 0.3338, 0.0556], ["Si", 0.6669, 0.6671, 0.0559], ["Si", 0.8333, 0.0011, 0.0549], ["Si", 0.6678, 0.1681, 0.0546], ["Si", 0.8329, 0.4997, 0.0548], ["Si", 0.0001, 0.8343, 0.0553], ["Si", 0.9998, 0.3337, 0.0555], ["C", 0.1667, 0.5, 0.0694], ["C", 0.3333, 0.8333, 0.0694], ["C", 0.1667, 1.0, 0.0694], ["C", 0.3333, 0.3333, 0.0694], ["C", 0.5, 0.6667, 0.0694], ["C", 0.5, 0.1667, 0.0694], ["C", 0.6667, 0.5, 0.0694], ["C", 0.8333, 0.8333, 0.0694], ["C", 0.6667, 1.0, 0.0694], ["C", 0.8333, 0.3333, 0.0694], ["C", 0.0, 0.6667, 0.0694], ["C", 0.0, 0.1667, 0.0694], ["Si", 0.1667, 0.5, 0.1112], ["Si", 0.3333, 0.8333, 0.1112], ["Si", 0.1667, 1.0, 0.1112], ["Si", 0.3333, 0.3333, 0.1112], ["Si", 0.5, 0.6667, 0.1112], ["Si", 0.5, 0.1667, 0.1112], ["Si", 0.6667, 0.5, 0.1112], ["Si", 0.8333, 0.8333, 0.1112], ["Si", 0.6667, 1.0, 0.1112], ["Si", 0.8333, 0.3333, 0.1112], ["Si", 0.0, 0.6667, 0.1112], ["Si", 0.0, 0.1667, 0.1112], ["C", 0.1667, 0.6667, 0.1251], ["C", 0.3333, 0.0, 0.1251], ["C", 0.1667, 0.1667, 0.1251], ["C", 0.3333, 0.5, 0.1251], ["C", 0.5, 0.8333, 0.1251], ["C", 0.5, 0.3333, 0.1251], ["C", 0.6667, 0.6667, 0.1251], ["C", 0.8333, 0.0, 0.1251], ["C", 0.6667, 0.1667, 0.1251], ["C", 0.8333, 0.5, 0.1251], ["C", 0.0, 0.8333, 0.1251], ["C", 0.0, 0.3333, 0.1251], ["Si", 0.1667, 0.6667, 0.1668], ["Si", 0.3333, 0.0, 0.1668], ["Si", 0.1667, 0.1667, 0.1668], ["Si", 0.3333, 0.5, 0.1668], ["Si", 0.5, 0.8333, 0.1668], ["Si", 0.5, 0.3333, 0.1668], ["Si", 0.6667, 0.6667, 0.1668], ["Si", 0.8333, 0.0, 0.1668], ["Si", 0.6667, 0.1667, 0.1668], ["Si", 0.8333, 0.5, 0.1668], ["Si", 0.0, 0.8333, 0.1668], ["Si", 0.0, 0.3333, 0.1668], ["C", 1.0, 0.5, 0.1805], ["C", 0.1667, 0.8333, 0.1805], ["C", 0.0, 0.0, 0.1805], ["C", 0.1667, 0.3333, 0.1805], ["C", 0.3333, 0.6667, 0.1805], ["C", 0.3333, 0.1667, 0.1805], ["C", 0.5, 0.5, 0.1805], ["C", 0.6667, 0.8333, 0.1805], ["C", 0.5, 1.0, 0.1805], ["C", 0.6667, 0.3333, 0.1805], ["C", 0.8333, 0.6667, 0.1805], ["C", 0.8333, 0.1667, 0.1805], ["Si", 1.0, 0.5, 0.2224], ["Si", 0.1667, 0.8333, 0.2224], ["Si", 0.0, 0.0, 0.2224], ["Si", 0.1667, 0.3333, 0.2224], ["Si", 0.3333, 0.6667, 0.2224], ["Si", 0.3333, 0.1667, 0.2224], ["Si", 0.5, 0.5, 0.2224], ["Si", 0.6667, 0.8333, 0.2224], ["Si", 0.5, 1.0, 0.2224], ["Si", 0.6667, 0.3333, 0.2224], ["Si", 0.8333, 0.6667, 0.2224], ["Si", 0.8333, 0.1667, 0.2224], ["C", 0.1667, 0.6667, 0.2363], ["C", 0.3333, 0.0, 0.2363], ["C", 0.1667, 0.1667, 0.2363], ["C", 0.3333, 0.5, 0.2363], ["C", 0.5, 0.8333, 0.2363], ["C", 0.5, 0.3333, 0.2363], ["C", 0.6667, 0.6667, 0.2363], ["C", 0.8333, 0.0, 0.2363], ["C", 0.6667, 0.1667, 0.2363], ["C", 0.8333, 0.5, 0.2363], ["C", 0.0, 0.8333, 0.2363], ["C", 0.0, 0.3333, 0.2363], ["H", 0.1667, 0.6667, 0.2599], ["H", 0.3333, 0.0, 0.2599], ["H", 0.1667, 0.1667, 0.2599], ["H", 0.3333, 0.5, 0.2599], ["H", 0.5, 0.8333, 0.2599], ["H", 0.5, 0.3333, 0.2599], ["H", 0.6667, 0.6667, 0.2599], ["H", 0.8333, 0.0, 0.2599], ["H", 0.6667, 0.1667, 0.2599], ["H", 0.8333, 0.5, 0.2599], ["H", 0.0, 0.8333, 0.2599], ["H", 0.0, 0.3333, 0.2599], ["Ge", 0.8506, 0.5056, 0.6576], ["N", 0.9268, 0.0499, 0.9022], ["Al", 0.6687, 0.6439, 0.9451], ["O", 0.8451, 0.9266, 0.7998], ["Al", 0.9496, 0.0942, 0.7816], ["N", 0.6876, 0.5323, 0.8051], ["O", 0.009, 0.8928, 0.6947], ["Al", 0.2453, 0.038, 0.8328], ["O", 0.5014, 0.9869, 0.9647], ["O", 0.9272, 0.3161, 0.7263], ["O", 0.5153, 0.8522, 0.695], ["O", 0.874, 0.2037, 0.7886], ["Ge", 0.7432, 0.9169, 0.8947], ["Ge", 0.329, 0.9935, 0.8981], ["Ge", 0.9472, 0.872, 0.7325], ["Ge", 0.2369, 0.2916, 0.8211], ["Ge", 0.2697, 0.9468, 0.7281], ["O", 0.3623, 0.2114, 0.8161], ["Al", 0.9887, 0.7593, 0.8456], ["O", 0.8042, 0.3074, 0.9093], ["O", 0.1871, 0.3618, 0.7482], ["O", 0.3238, 0.5529, 0.9021], ["Ge", 0.2312, 0.6706, 0.8294], ["N", 0.8421, 0.6683, 0.6438], ["O", 0.6456, 0.8077, 0.9636], ["O", 0.8387, 0.6643, 0.8675], ["O", 0.3486, 0.3068, 0.6934], ["Ge", 0.5081, 0.846, 0.9457], ["O", 0.3337, 0.1643, 0.963], ["N", 0.5138, 0.4433, 0.7495], ["O", 0.8218, 0.6774, 0.9642], ["O", 0.4025, 0.7938, 0.8477], ["Al", 0.8044, 0.3918, 0.721], ["O", 0.0755, 0.5652, 0.9129], ["Ge", 0.6755, 0.59, 0.8845], ["O", 0.4743, 0.4957, 0.643], ["N", 0.0923, 0.8497, 0.7468], ["N", 0.2122, 0.2555, 0.8611], ["Al", 0.6384, 0.8062, 0.678], ["O", 0.7237, 0.1532, 0.6926], ["Al", 0.9272, 0.0904, 0.6639], ["N", 0.0182, 0.0245, 0.9616], ["O", 0.3612, 0.3496, 0.9179], ["Al", 0.2103, 0.6341, 0.8853], ["O", 0.9454, 0.0436, 0.743], ["O", 0.2074, 0.3468, 0.9686], ["N", 0.3788, 0.0391, 0.6946], ["O", 0.0862, 0.3254, 0.9226], ["O", 0.1089, 0.1535, 0.8006], ["O", 0.2011, 0.5283, 0.8527], ["Ge", 0.9915, 0.8306, 0.6587], ["Ge", 0.1107, 0.3622, 0.7145], ["O", 0.1816, 0.6701, 0.7936], ["Ge", 0.1583, 0.9945, 0.9467], ["O", 0.0207, 0.5172, 0.9638], ["O", 0.6173, 0.3048, 0.7139], ["N", 0.4889, 0.0152, 0.6444], ["Al", 0.3556, 0.4753, 0.7631], ["Al", 0.9564, 0.3861, 0.9322], ["N", 0.8649, 0.199, 0.9595], ["O", 0.8002, 0.9603, 0.6909], ["N", 0.7795, 0.7386, 0.7503], ["N", 0.5893, 0.2242, 0.7831], ["Al", 0.793, 0.7352, 0.792], ["Al", 0.3685, 0.7467, 0.7214], ["Ge", 0.663, 0.4195, 0.7742], ["O", 0.9881, 0.9896, 0.6411], ["O", 0.3639, 0.8733, 0.7465], ["Al", 0.1675, 0.69, 0.9425], ["O", 0.644, 0.4891, 0.9181], ["Ge", 0.6893, 0.124, 0.7811], ["N", 0.016, 0.5182, 0.6439], ["Al", 0.0855, 0.0754, 0.8808], ["Al", 0.121, 0.7908, 0.7828], ["O", 0.9701, 0.7577, 0.8062], ["Ge", 0.5106, 0.9855, 0.8429], ["Ge", 0.3217, 0.4119, 0.6668], ["O", 0.0178, 0.1942, 0.695], ["O", 0.1738, 0.3156, 0.6411], ["Ge", 0.6074, 0.6326, 0.7329], ["N", 0.2411, 0.4978, 0.6896], ["N", 0.1787, 0.0156, 0.9076], ["O", 0.6902, 0.3577, 0.6423], ["O", 0.3222, 0.1638, 0.6401], ["N", 0.3264, 0.1337, 0.7457], ["N", 0.4904, 0.1538, 0.9122], ["N", 0.614, 0.9527, 0.914], ["Ge", 0.4982, 0.3031, 0.9346], ["O", 0.7177, 0.878, 0.8578], ["O", 0.8217, 0.4718, 0.7558], ["Ge", 0.3935, 0.1326, 0.7816], ["O", 0.8524, 0.1595, 0.6402], ["O", 0.6483, 0.1103, 0.8657], ["O", 0.8779, 0.5275, 0.6949], ["O", 0.3248, 0.6707, 0.6413], ["O", 0.4424, 0.6479, 0.7434], ["O", 0.077, 0.9559, 0.8512], ["Ge", 0.5456, 0.0296, 0.6835], ["Ge", 0.8284, 0.1054, 0.719], ["N", 0.5937, 0.9846, 0.8089], ["N", 0.1643, 0.841, 0.962], ["Ge", 0.3422, 0.4175, 0.881], ["O", 0.1269, 0.7193, 0.8544], ["O", 0.2956, 0.8146, 0.9078], ["N", 0.3524, 0.4633, 0.8042], ["O", 0.2694, 0.9587, 0.8001], ["O", 0.6106, 0.716, 0.8074], ["O", 0.6662, 0.8347, 0.641], ["O", 0.5056, 0.514, 0.9639], ["Al", 0.1849, 0.6157, 0.6679], ["O", 0.6868, 0.7328, 0.9094], ["Ge", 0.3232, 0.014, 0.6563], ["Ge", 0.4508, 0.2851, 0.7213], ["Ge", 0.9716, 0.1416, 0.9388], ["O", 0.687, 0.0416, 0.7464], ["O", 0.364, 0.0187, 0.8579], ["Ge", 0.6527, 0.1423, 0.9046], ["Ge", 0.5336, 0.5368, 0.8206], ["Al", 0.6922, 0.8924, 0.8206], ["N", 0.3336, 0.6731, 0.9581], ["Al", 0.2756, 0.4506, 0.9372], ["N", 0.5166, 0.5093, 0.8613], ["N", 0.1604, 0.8515, 0.6437], ["O", 0.6314, 0.3283, 0.9624], ["O", 0.219, 0.7238, 0.6999], ["O", 0.6098, 0.6489, 0.6951]]}, "structure_after_r2scan": {"lattice_angstrom": [[9.228, 5.328, 0.0], [-9.228, 5.328, 0.0], [0.0, 0.0, 45.294]], "sites_fractional": [["Si", 0.0052, 0.502, 0.6057], ["Si", 0.1637, 0.8324, 0.6043], ["Si", 0.9963, 0.9977, 0.603], ["Si", 0.1668, 0.3313, 0.6048], ["Si", 0.331, 0.6672, 0.6058], ["Si", 0.3319, 0.1665, 0.6039], ["Si", 0.4925, 0.4968, 0.6066], ["Si", 0.6636, 0.8301, 0.6055], ["Si", 0.5032, 0.0012, 0.6065], ["Si", 0.6693, 0.3345, 0.6055], ["Si", 0.83, 0.6625, 0.6051], ["Si", 0.8356, 0.1656, 0.6053], ["C", 0.1673, 0.6686, 0.5908], ["C", 0.334, 0.9992, 0.5915], ["C", 0.1643, 0.1641, 0.5907], ["C", 0.3311, 0.4998, 0.5913], ["C", 0.4995, 0.8333, 0.592], ["C", 0.5, 0.3337, 0.5921], ["C", 0.6626, 0.6623, 0.5924], ["C", 0.8306, 0.997, 0.5907], ["C", 0.6683, 0.1669, 0.5921], ["C", 0.835, 0.4996, 0.5911], ["C", 0.9964, 0.8311, 0.5909], ["C", 0.0013, 0.3331, 0.5916], ["Si", 0.1669, 0.667, 0.5495], ["Si", 0.3338, 0.9994, 0.5496], ["Si", 0.166, 0.1662, 0.5491], ["Si", 0.3329, 0.5002, 0.5497], ["Si", 0.4997, 0.8334, 0.55], ["Si", 0.5003, 0.3339, 0.5499], ["Si", 0.6654, 0.6652, 0.55], ["Si", 0.8325, 0.9994, 0.5493], ["Si", 0.667, 0.1666, 0.55], ["Si", 0.8338, 0.4999, 0.5496], ["Si", 0.999, 0.8325, 0.5492], ["Si", 0.0003, 0.3335, 0.5498], ["C", 0.1667, 0.5, 0.5357], ["C", 0.3333, 0.8333, 0.5357], ["C", 0.1667, 1.0, 0.5357], ["C", 0.3333, 0.3333, 0.5357], ["C", 0.5, 0.6667, 0.5357], ["C", 0.5, 0.1667, 0.5357], ["C", 0.6667, 0.5, 0.5357], ["C", 0.8333, 0.8333, 0.5357], ["C", 0.6667, 1.0, 0.5357], ["C", 0.8333, 0.3333, 0.5357], ["C", 0.0, 0.6667, 0.5357], ["C", 0.0, 0.1667, 0.5357], ["Si", 0.1667, 0.5, 0.4939], ["Si", 0.3333, 0.8333, 0.4939], ["Si", 0.1667, 1.0, 0.4939], ["Si", 0.3333, 0.3333, 0.4939], ["Si", 0.5, 0.6667, 0.4939], ["Si", 0.5, 0.1667, 0.4939], ["Si", 0.6667, 0.5, 0.4939], ["Si", 0.8333, 0.8333, 0.4939], ["Si", 0.6667, 1.0, 0.4939], ["Si", 0.8333, 0.3333, 0.4939], ["Si", 0.0, 0.6667, 0.4939], ["Si", 0.0, 0.1667, 0.4939], ["C", 0.1667, 0.6667, 0.4799], ["C", 0.3333, 0.0, 0.4799], ["C", 0.1667, 0.1667, 0.4799], ["C", 0.3333, 0.5, 0.4799], ["C", 0.5, 0.8333, 0.4799], ["C", 0.5, 0.3333, 0.4799], ["C", 0.6667, 0.6667, 0.4799], ["C", 0.8333, 0.0, 0.4799], ["C", 0.6667, 0.1667, 0.4799], ["C", 0.8333, 0.5, 0.4799], ["C", 0.0, 0.8333, 0.4799], ["C", 0.0, 0.3333, 0.4799], ["Si", 0.1667, 0.6667, 0.4383], ["Si", 0.3333, 0.0, 0.4383], ["Si", 0.1667, 0.1667, 0.4383], ["Si", 0.3333, 0.5, 0.4383], ["Si", 0.5, 0.8333, 0.4383], ["Si", 0.5, 0.3333, 0.4383], ["Si", 0.6667, 0.6667, 0.4383], ["Si", 0.8333, 0.0, 0.4383], ["Si", 0.6667, 0.1667, 0.4383], ["Si", 0.8333, 0.5, 0.4383], ["Si", 0.0, 0.8333, 0.4383], ["Si", 0.0, 0.3333, 0.4383], ["C", 1.0, 0.5, 0.4245], ["C", 0.1667, 0.8333, 0.4245], ["C", 0.0, 0.0, 0.4245], ["C", 0.1667, 0.3333, 0.4245], ["C", 0.3333, 0.6667, 0.4245], ["C", 0.3333, 0.1667, 0.4245], ["C", 0.5, 0.5, 0.4245], ["C", 0.6667, 0.8333, 0.4245], ["C", 0.5, 1.0, 0.4245], ["C", 0.6667, 0.3333, 0.4245], ["C", 0.8333, 0.6667, 0.4245], ["C", 0.8333, 0.1667, 0.4245], ["Si", 1.0, 0.5, 0.3827], ["Si", 0.1667, 0.8333, 0.3827], ["Si", 0.0, 0.0, 0.3827], ["Si", 0.1667, 0.3333, 0.3827], ["Si", 0.3333, 0.6667, 0.3827], ["Si", 0.3333, 0.1667, 0.3827], ["Si", 0.5, 0.5, 0.3827], ["Si", 0.6667, 0.8333, 0.3827], ["Si", 0.5, 1.0, 0.3827], ["Si", 0.6667, 0.3333, 0.3827], ["Si", 0.8333, 0.6667, 0.3827], ["Si", 0.8333, 0.1667, 0.3827], ["C", 0.1667, 0.6667, 0.3688], ["C", 0.3333, 0.0, 0.3688], ["C", 0.1667, 0.1667, 0.3688], ["C", 0.3333, 0.5, 0.3688], ["C", 0.5, 0.8333, 0.3688], ["C", 0.5, 0.3333, 0.3688], ["C", 0.6667, 0.6667, 0.3688], ["C", 0.8333, 0.0, 0.3688], ["C", 0.6667, 0.1667, 0.3688], ["C", 0.8333, 0.5, 0.3688], ["C", 0.0, 0.8333, 0.3688], ["C", 0.0, 0.3333, 0.3688], ["H", 0.1667, 0.6667, 0.3451], ["H", 0.3333, 0.0, 0.3451], ["H", 0.1667, 0.1667, 0.3451], ["H", 0.3333, 0.5, 0.3451], ["H", 0.5, 0.8333, 0.3451], ["H", 0.5, 0.3333, 0.3451], ["H", 0.6667, 0.6667, 0.3451], ["H", 0.8333, 0.0, 0.3451], ["H", 0.6667, 0.1667, 0.3451], ["H", 0.8333, 0.5, 0.3451], ["H", 0.0, 0.8333, 0.3451], ["H", 0.0, 0.3333, 0.3451], ["Si", 0.0012, 0.4991, 1.0], ["Si", 0.166, 0.8331, 0.9999], ["Si", 0.0018, 0.0036, 0.9999], ["Si", 0.1724, 0.3357, 0.0028], ["Si", 0.3334, 0.6662, 0.9989], ["Si", 0.3335, 0.1669, 0.0005], ["Si", 0.4978, 0.5013, 0.0006], ["Si", 0.6657, 0.8294, 0.0008], ["Si", 0.5017, 0.9994, 0.0005], ["Si", 0.6594, 0.3313, 0.9984], ["Si", 0.8335, 0.668, 0.9995], ["Si", 0.8393, 0.1717, 0.9966], ["C", 0.1673, 0.667, 0.0133], ["C", 0.3346, 0.0005, 0.0137], ["C", 0.1678, 0.1657, 0.0151], ["C", 0.3363, 0.5053, 0.015], ["C", 0.5002, 0.832, 0.0139], ["C", 0.4974, 0.3342, 0.0137], ["C", 0.6668, 0.6655, 0.0145], ["C", 0.8325, 0.0007, 0.0121], ["C", 0.6691, 0.169, 0.0121], ["C", 0.8316, 0.4982, 0.0121], ["C", 0.0001, 0.8348, 0.0135], ["C", 0.0019, 0.3343, 0.014], ["Si", 0.1671, 0.6666, 0.0553], ["Si", 0.3334, 0.0001, 0.0555], ["Si", 0.1669, 0.1659, 0.0561], ["Si", 0.3343, 0.5019, 0.0561], ["Si", 0.4996, 0.8324, 0.0556], ["Si", 0.4993, 0.3333, 0.0556], ["Si", 0.6666, 0.6664, 0.0558], ["Si", 0.8332, 0.0004, 0.0549], ["Si", 0.6678, 0.1676, 0.0547], ["Si", 0.8327, 0.4991, 0.0548], ["Si", 0.9999, 0.8337, 0.0553], ["Si", 0.9996, 0.3332, 0.0554], ["C", 0.1667, 0.5, 0.0694], ["C", 0.3333, 0.8333, 0.0694], ["C", 0.1667, 1.0, 0.0694], ["C", 0.3333, 0.3333, 0.0694], ["C", 0.5, 0.6667, 0.0694], ["C", 0.5, 0.1667, 0.0694], ["C", 0.6667, 0.5, 0.0694], ["C", 0.8333, 0.8333, 0.0694], ["C", 0.6667, 1.0, 0.0694], ["C", 0.8333, 0.3333, 0.0694], ["C", 0.0, 0.6667, 0.0694], ["C", 0.0, 0.1667, 0.0694], ["Si", 0.1667, 0.5, 0.1112], ["Si", 0.3333, 0.8333, 0.1112], ["Si", 0.1667, 1.0, 0.1112], ["Si", 0.3333, 0.3333, 0.1112], ["Si", 0.5, 0.6667, 0.1112], ["Si", 0.5, 0.1667, 0.1112], ["Si", 0.6667, 0.5, 0.1112], ["Si", 0.8333, 0.8333, 0.1112], ["Si", 0.6667, 1.0, 0.1112], ["Si", 0.8333, 0.3333, 0.1112], ["Si", 0.0, 0.6667, 0.1112], ["Si", 0.0, 0.1667, 0.1112], ["C", 0.1667, 0.6667, 0.1251], ["C", 0.3333, 0.0, 0.1251], ["C", 0.1667, 0.1667, 0.1251], ["C", 0.3333, 0.5, 0.1251], ["C", 0.5, 0.8333, 0.1251], ["C", 0.5, 0.3333, 0.1251], ["C", 0.6667, 0.6667, 0.1251], ["C", 0.8333, 0.0, 0.1251], ["C", 0.6667, 0.1667, 0.1251], ["C", 0.8333, 0.5, 0.1251], ["C", 0.0, 0.8333, 0.1251], ["C", 0.0, 0.3333, 0.1251], ["Si", 0.1667, 0.6667, 0.1668], ["Si", 0.3333, 0.0, 0.1668], ["Si", 0.1667, 0.1667, 0.1668], ["Si", 0.3333, 0.5, 0.1668], ["Si", 0.5, 0.8333, 0.1668], ["Si", 0.5, 0.3333, 0.1668], ["Si", 0.6667, 0.6667, 0.1668], ["Si", 0.8333, 0.0, 0.1668], ["Si", 0.6667, 0.1667, 0.1668], ["Si", 0.8333, 0.5, 0.1668], ["Si", 0.0, 0.8333, 0.1668], ["Si", 0.0, 0.3333, 0.1668], ["C", 1.0, 0.5, 0.1805], ["C", 0.1667, 0.8333, 0.1805], ["C", 0.0, 0.0, 0.1805], ["C", 0.1667, 0.3333, 0.1805], ["C", 0.3333, 0.6667, 0.1805], ["C", 0.3333, 0.1667, 0.1805], ["C", 0.5, 0.5, 0.1805], ["C", 0.6667, 0.8333, 0.1805], ["C", 0.5, 1.0, 0.1805], ["C", 0.6667, 0.3333, 0.1805], ["C", 0.8333, 0.6667, 0.1805], ["C", 0.8333, 0.1667, 0.1805], ["Si", 1.0, 0.5, 0.2224], ["Si", 0.1667, 0.8333, 0.2224], ["Si", 0.0, 0.0, 0.2224], ["Si", 0.1667, 0.3333, 0.2224], ["Si", 0.3333, 0.6667, 0.2224], ["Si", 0.3333, 0.1667, 0.2224], ["Si", 0.5, 0.5, 0.2224], ["Si", 0.6667, 0.8333, 0.2224], ["Si", 0.5, 1.0, 0.2224], ["Si", 0.6667, 0.3333, 0.2224], ["Si", 0.8333, 0.6667, 0.2224], ["Si", 0.8333, 0.1667, 0.2224], ["C", 0.1667, 0.6667, 0.2363], ["C", 0.3333, 0.0, 0.2363], ["C", 0.1667, 0.1667, 0.2363], ["C", 0.3333, 0.5, 0.2363], ["C", 0.5, 0.8333, 0.2363], ["C", 0.5, 0.3333, 0.2363], ["C", 0.6667, 0.6667, 0.2363], ["C", 0.8333, 0.0, 0.2363], ["C", 0.6667, 0.1667, 0.2363], ["C", 0.8333, 0.5, 0.2363], ["C", 0.0, 0.8333, 0.2363], ["C", 0.0, 0.3333, 0.2363], ["H", 0.1667, 0.6667, 0.2599], ["H", 0.3333, 0.0, 0.2599], ["H", 0.1667, 0.1667, 0.2599], ["H", 0.3333, 0.5, 0.2599], ["H", 0.5, 0.8333, 0.2599], ["H", 0.5, 0.3333, 0.2599], ["H", 0.6667, 0.6667, 0.2599], ["H", 0.8333, 0.0, 0.2599], ["H", 0.6667, 0.1667, 0.2599], ["H", 0.8333, 0.5, 0.2599], ["H", 0.0, 0.8333, 0.2599], ["H", 0.0, 0.3333, 0.2599], ["Ge", 0.8457, 0.496, 0.6576], ["N", 0.9219, 0.0327, 0.9022], ["Al", 0.6645, 0.6337, 0.9452], ["O", 0.8363, 0.8994, 0.7992], ["Al", 0.9357, 0.0694, 0.7819], ["N", 0.6778, 0.4997, 0.8035], ["O", 0.9995, 0.8738, 0.6952], ["Al", 0.2386, 0.008, 0.8329], ["O", 0.5033, 0.9835, 0.9645], ["O", 0.9216, 0.2878, 0.7266], ["O", 0.5075, 0.8375, 0.6945], ["O", 0.8555, 0.1737, 0.7897], ["Ge", 0.7376, 0.9017, 0.8949], ["Ge", 0.329, 0.9823, 0.8984], ["Ge", 0.9376, 0.8452, 0.7328], ["Ge", 0.2288, 0.2663, 0.821], ["Ge", 0.2512, 0.9034, 0.7255], ["O", 0.3452, 0.1792, 0.8153], ["Al", 0.9793, 0.7369, 0.8453], ["O", 0.8071, 0.296, 0.9081], ["O", 0.1799, 0.341, 0.7481], ["O", 0.3273, 0.54, 0.9022], ["Ge", 0.2188, 0.6422, 0.8298], ["N", 0.8394, 0.6609, 0.6441], ["O", 0.6439, 0.8021, 0.9636], ["O", 0.8294, 0.645, 0.8671], ["O", 0.3284, 0.2926, 0.6937], ["Ge", 0.5059, 0.8392, 0.9462], ["O", 0.3332, 0.1574, 0.9627], ["N", 0.5002, 0.4132, 0.7485], ["O", 0.8193, 0.6715, 0.964], ["O", 0.3885, 0.7647, 0.8504], ["Al", 0.7743, 0.3401, 0.7168], ["O", 0.0814, 0.5551, 0.9128], ["Ge", 0.6675, 0.5725, 0.8847], ["O", 0.4706, 0.4893, 0.6431], ["N", 0.079, 0.8166, 0.7466], ["N", 0.2066, 0.2355, 0.8611], ["Al", 0.6327, 0.7933, 0.6778], ["O", 0.7115, 0.1437, 0.6969], ["Al", 0.9214, 0.0833, 0.6638], ["N", 0.0189, 0.0183, 0.9615], ["O", 0.3579, 0.3335, 0.9179], ["Al", 0.2195, 0.6248, 0.8856], ["O", 0.9357, 0.018, 0.7433], ["O", 0.2042, 0.3416, 0.9686], ["N", 0.3683, 0.0234, 0.6946], ["O", 0.0863, 0.3121, 0.9218], ["O", 0.095, 0.1351, 0.8006], ["O", 0.1905, 0.5041, 0.8539], ["Ge", 0.9878, 0.8247, 0.6583], ["Ge", 0.1061, 0.3426, 0.7142], ["O", 0.171, 0.6396, 0.7938], ["Ge", 0.156, 0.9849, 0.9466], ["O", 0.0189, 0.5096, 0.9635], ["O", 0.5945, 0.2923, 0.7071], ["N", 0.4865, 0.0095, 0.6446], ["Al", 0.348, 0.4502, 0.763], ["Al", 0.9583, 0.377, 0.9318], ["N", 0.8652, 0.1923, 0.9591], ["O", 0.7921, 0.9523, 0.6906], ["N", 0.7692, 0.7091, 0.7498], ["N", 0.5664, 0.1867, 0.7819], ["Al", 0.7823, 0.7054, 0.7916], ["Al", 0.3611, 0.7192, 0.7203], ["Ge", 0.6448, 0.3831, 0.7727], ["O", 0.983, 0.9832, 0.6412], ["O", 0.3535, 0.8436, 0.7458], ["Al", 0.1672, 0.6806, 0.9427], ["O", 0.64, 0.4758, 0.9186], ["Ge", 0.6711, 0.0919, 0.7816], ["N", 0.0126, 0.5149, 0.6434], ["Al", 0.0796, 0.0566, 0.8805], ["Al", 0.1088, 0.7593, 0.7826], ["O", 0.9579, 0.7286, 0.8059], ["Ge", 0.5044, 0.9566, 0.8444], ["Ge", 0.3175, 0.4065, 0.6667], ["O", 0.0229, 0.1781, 0.6942], ["O", 0.1708, 0.3155, 0.641], ["Ge", 0.5973, 0.6029, 0.7321], ["N", 0.2361, 0.4929, 0.6906], ["N", 0.177, 0.0028, 0.9074], ["O", 0.6872, 0.3512, 0.6415], ["O", 0.3237, 0.1618, 0.6402], ["N", 0.3063, 0.0993, 0.744], ["N", 0.491, 0.1439, 0.9118], ["N", 0.6107, 0.9412, 0.914], ["Ge", 0.4956, 0.2897, 0.9348], ["O", 0.7069, 0.8577, 0.8582], ["O", 0.7928, 0.414, 0.7527], ["Ge", 0.3715, 0.0972, 0.78], ["O", 0.846, 0.1546, 0.6407], ["O", 0.643, 0.092, 0.8655], ["O", 0.8694, 0.4932, 0.6947], ["O", 0.3191, 0.6635, 0.6414], ["O", 0.4355, 0.6226, 0.7429], ["O", 0.0702, 0.9341, 0.8511], ["Ge", 0.5371, 0.0171, 0.6838], ["Ge", 0.8235, 0.0837, 0.7207], ["N", 0.5789, 0.9514, 0.8096], ["N", 0.1631, 0.8327, 0.9618], ["Ge", 0.3352, 0.3982, 0.8808], ["O", 0.1198, 0.701, 0.8533], ["O", 0.2955, 0.8042, 0.9079], ["N", 0.3468, 0.4378, 0.8042], ["O", 0.2542, 0.9267, 0.7998], ["O", 0.6081, 0.6878, 0.8086], ["O", 0.663, 0.8282, 0.641], ["O", 0.5, 0.5081, 0.9636], ["Al", 0.1773, 0.6068, 0.6676], ["O", 0.6801, 0.7174, 0.9092], ["Ge", 0.321, 0.0094, 0.6558], ["Ge", 0.4274, 0.2517, 0.7195], ["Ge", 0.9686, 0.1306, 0.9384], ["O", 0.6778, 0.0113, 0.7471], ["O", 0.3603, 0.9973, 0.8581], ["Ge", 0.653, 0.1316, 0.9042], ["Ge", 0.5273, 0.5062, 0.8204], ["Al", 0.6851, 0.8653, 0.8206], ["N", 0.3339, 0.6695, 0.9584], ["Al", 0.2773, 0.4376, 0.9371], ["N", 0.51, 0.4855, 0.8613], ["N", 0.1572, 0.8497, 0.6433], ["O", 0.6295, 0.3214, 0.9625], ["O", 0.2134, 0.7198, 0.6996], ["O", 0.6032, 0.6353, 0.6947]]}, "definitions": "The barrier for holes is the channel's valence edge less the insulator's, and that for electrons is the insulator's conduction edge less the channel's. By our own rule, the glass's valence edge passes over one filled level for every 20 anions, which in oxides usually puts it 0.2 to 0.7 eV under the highest, and with nitrogen can put it further. Its conduction edge passes over up to as many empty levels that are spread over fewer than ten atoms.", "run_times": ["r²SCAN and HSE06 on the channel's crystal (8 atoms): 8 s on 16 vCPUs (Intel Xeon).", "melt, quench and vibrations of the glass with PET-MAD, 6 runs (123 atoms): 1,290 to 2,899 s each on 4 vCPUs (AMD EPYC, Intel Xeon).", "r²SCAN relaxation of the glass in the DFT code, 6 runs (123 atoms): 88 to 394 s each on 16 vCPUs (AMD EPYC, Intel Xeon).", "levels of the glass in the DFT code, once with HSE06 and twice with dielectric-dependent PBE0, 6 runs (123 atoms): 463 to 954 s each on 16 vCPUs (AMD EPYC, Intel Xeon).", "melt and quench of the insulator on the channel with PET-MAD, 10 runs (294 atoms): 777 to 1,402 s each on 16 vCPUs (AMD EPYC, Intel Xeon).", "r²SCAN relaxation of the stack in the DFT code, 10 runs (390 atoms): 213 to 458 s each on 16 vCPUs (AMD EPYC, Intel Xeon)."]}